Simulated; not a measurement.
{"what": "the O 1s, Al 2p, C 1s and Hf 4f XPS lines at a defect", "defect": "La in place of Ti", "place": "in the electrode's outer plane at interface 1", "stack": "monoclinic HfO₂(001) between Ti₃AlC(001) electrodes", "series": ["XPS lines: The electrode's outermost Ti site at interface 1, in a stack of monoclinic HfO₂(001) between Ti₃AlC(001) electrodes, by what takes it"], "model": "The clean cell has 276 atoms and an area of 132 Å², with sides of 11.5 and 11.6 Å. It repeats the electrode and the oxide with no vacuum, so it's a shorted capacitor with two interfaces, whose outer planes of metal are 18.8 Å apart. The electrode is 5 atomic planes of cubic antiperovskite Ti₃AlC(001), ending in its planes of Ti and Al, as a stand-in for TiAlC. It's strained by −1.7% and −3.0% in the plane, to fit the oxide, which has r²SCAN's lattice. The oxide has its exact formula, with no further oxygen for the electrode. From interface 1 to 2, its planes of 10 cations have 10, 20, 20, 20, 20, 20 and 10 O atoms before, between and after them. The learned potential PET-MAD annealed its faces from 2200 K, with springs that kept the electrode whole and the layers from mixing. r²SCAN took the lowest of 2 such stacks, tried 14 local disturbances on it (none of the last round lowered it by over 0.06 eV), and relaxed its atoms and period. It is one model, and a real interface has many structures.", "method": "XPS binding energies by ΔSCF in VASP 6.6.1, with plane waves to 420 eV and PAW potentials, in the meta-GGA r²SCAN, the meta-GGA LAK and the GGA PBEsol, each self-consistent. A binding energy is the total energy with one core electron taken from one atom, less the ground state's, with the atoms held. The valence electrons relax about the hole. The hole is spherical and has no spin, and the other core electrons are frozen, so there are no multiplets, spin–orbit splittings, satellites or widths. The structures were relaxed beforehand in our DFT code's r²SCAN. The runs have the one k-point (¼, ¼, 0), 0.2 eV of Gaussian smearing and no spin. The electron goes to the Fermi level, so the cell stays neutral. The hole's periodic images are removed by this study's own model of a Gaussian charge between grounded plates, with the oxide's calculated optical permittivity. The metal's electrons screen the hole, partly on its own atom, whose gain is counted in the bands within about 1 eV of the Fermi level. Holes are made only in the metal and within about 5.5 Å of it, since in so small a cell a further one and its images can pull the oxide's conduction band down to the Fermi level. The defect has the lowest form that a search found near its site, from starts that were built by rule or proposed by learned potentials. It's named as it was built, and its bonds show what it became. Only a few of the added and near atoms have a hole. Most near ones were picked for a bond to an added atom or for the largest change of their potential in our DFT code, so they aren't typical. The Fermi level sets its charge. Its own images are removed by that model too, with the static permittivity and a charge that is fitted to the far atoms' levels. The PAW files are Al_GW, C, Hf_sv_GW, La, O and Ti_sv. Where mixing didn't settle, a run went on by direct minimisation, and any error from FEXCP is that first try's.", "known_errors": "Against measurements, this study's HSE06 values (r²SCAN's at metals) were off on average by 0.32 eV (28.4%) in 55 shifts of atoms at interfaces or defects (with the right sign in 50 of the 51 of 0.3 eV or more), 0.33 eV (12.1%) in 16 shifts between layers (with the right sign in 16 of the 16 of 0.3 eV or more) and 0.42 eV (42% of a typical shift of 1 eV) in 38 lines counted from another element's or from a metal's Fermi level. Our marks are 25% with nine right signs in ten for each of the first two groups, and 0.5 eV for the third. By those, the first misses. Without GeO₂'s values, whose miss led us to change Ge's PAW file, the first group was 0.29 eV (26.6%) off, and the first misses. 49 more measured values have no calculated one. A measured peak's assignment to a bonding is itself often inferred, and some were measured on another shell, as Ga's and Ge's 3d. Of the shifts in the first two groups, O's 12 were 0.50 eV (32.1%) off. As a test of the frozen core, HSE06's shifts between gas molecules were set against all-electron ΔSCF in PySCF: O 1s was, on average over 15 shifts, 0.02 eV (1%) off; Al 2p was, on average over 2 shifts, 0.15 eV (12%) off; C 1s was, on average over 6 shifts, 0.09 eV (2%) off, mostly too large; Hf 4f was, on average over 3 shifts, 0.29 eV (21%) too large. The oxide's binding energies include this model's interface dipole, and are probably too high: against 18 measurements, such stacks' barriers for electrons in our DFT code's HSE06 were 0.8 eV off on average (25%) with oxidised interfaces and 1.3 eV (42%) with stoichiometric ones, mostly too low. In r²SCAN, in two stacks on Ru, a 4 × 4 mesh of k-points lowered the metal's line by 0.12 to 0.13 eV, which can be most of a metal atom's shift, and six of the oxide's by up to 0.06 eV (6% of a shift of 1 eV). In four stacks, twice the area moved eight of the oxide's lines by −0.07 to +0.12 eV. It raised most those whose hole draws part of an electron into the oxide, as happens where the barrier is low. ", "notes": ["With the defect, O105 lies 1.5 Å from its own site in the clean stack.", "No value is given where the hole and its periodic images pull an empty level of the oxide down to the Fermi level, and so draw electrons from the metal, which sudden photoemission need not do. That is so in r²SCAN, LAK and PBEsol for Hf137 in the clean stack and Hf140 in the clean stack.", "A hole within 3.5 Å of the metal can take much of an electron from it. Its value is then that of this well-screened state, which lies up to about 1 eV under the poorly screened one, may hold only part of the line's intensity, and doesn't count in a mean line. That is so in r²SCAN, LAK and PBEsol for Hf258 in the clean stack, Hf109 in the clean stack and Hf109 with the defect.", "No hole was made on La, as in tests that pulled its empty 4f shell under the filled levels, and didn't converge.", "With spin, our DFT code's r²SCAN gives some of the clean stack's atoms moments of up to 0.7 μB, which these runs lack."], "conventions": "A shift is positive where the binding energy is higher, and counts from a layer's mean line in the clean stack: O 1s and Hf 4f from that of the monoclinic HfO₂(001) and Al 2p and C 1s from that of the electrode. A mean line is that of the layer's regular inner atoms, with their mean initial state and the mean screening of up to three of them. In the oxide they are those 3 to 5.5 Å from the metal, which screens them more than it would a thick film, and so unevenly that this zero is uncertain by a few tenths of an eV. A shift's initial-state part is that of the core's Kohn–Sham level in the ground state, and its final-state part is the rest, which comes from how the hole is screened. Each binding energy is calculated as a difference from the same line in a gas, and put on an absolute scale by the measured O 1s at 539.9 eV in H₂O (as given in Huang, J. Chem. Theory Comput., 20, 7990, 2024), Al 2p at 79.33 eV in Al(C₅H₇O₂)₃ (as given in Schaaf, Lawrence Berkeley Laboratory preprint LBL-4176, 1975, on an old scale that is probably about 0.2 eV low) and C 1s at 290.91 eV in CH₄ (as given in Huang, J. Chem. Theory Comput., 20, 7990, 2024). A shift uses no measured value. Bader charges are our DFT code's, in r²SCAN, without the hole. Atoms keep their numbers in the clean stack. A depth counts from the plane that divides two layers, which an interface's own atoms can lie on either side of. Added atoms follow the last. A change is an atom's binding energy with the defect, less its own in the clean stack. Places in Å count from the defect's centre, with z across the layers.", "mean_lines_of_the_clean_stack": [{"line": "Al 2p", "layer": "electrode", "inner_atoms": 8, "of_which_a_hole_counts_in_the_mean": 1, "shift_eV": "the zero", "Al 2p binding energy from the Fermi level, eV": {"r²SCAN": 72.07, "LAK": 72.11, "PBEsol": 72.38}, "standard_deviation_of_their_initial_state_shifts_in_PBEsol_eV": 0.1}, {"line": "C 1s", "layer": "electrode", "inner_atoms": 16, "of_which_a_hole_counts_in_the_mean": 1, "shift_eV": "the zero", "C 1s binding energy from the Fermi level, eV": {"r²SCAN": 281.98, "LAK": 282.0, "PBEsol": 282.34}, "standard_deviation_of_their_initial_state_shifts_in_PBEsol_eV": 0.04}, {"line": "Hf 4f", "layer": "monoclinic HfO₂(001)", "inner_atoms": 15, "of_which_a_hole_counts_in_the_mean": 0, "shift_eV": "the zero", "standard_deviation_of_their_initial_state_shifts_in_PBEsol_eV": 0.2}, {"line": "O 1s", "layer": "monoclinic HfO₂(001)", "inner_atoms": 40, "of_which_a_hole_counts_in_the_mean": 3, "shift_eV": "the zero", "O 1s binding energy from the Fermi level, eV": {"r²SCAN": 531.75, "LAK": 531.73, "PBEsol": 531.76}, "standard_deviation_of_their_initial_state_shifts_in_PBEsol_eV": 0.21, "part of the line that is screening by the other layers, in the continuum model, eV": -0.27}], "the_same_atoms_in_the_clean_stack": [{"atom": "O105", "place": "2.0 Å into the monoclinic HfO₂(001) from the electrode's outer plane at interface 1", "bonds_angstrom": {"Ti95": 1.96, "Hf115": 2.004, "Hf109": 2.089}, "bond_angles_degrees": [106, 112, 131], "bader_charge": -1.39, "O 1s shift, eV": {"r²SCAN": -0.73, "LAK": -0.79, "PBEsol": -0.66}, "parts_of_PBEsol's_shift_eV": {"initial_state": -0.22, "final_state": -0.44}, "O 1s binding energy from the Fermi level, eV": {"r²SCAN": 531.02, "LAK": 530.94, "PBEsol": 531.1}, "its_gain_of_electrons_with_the_hole_in_r²SCAN": -0.01}, {"atom": "Al96", "place": "in the electrode's outer plane at interface 1", "bonds_angstrom": {"O100": 1.862, "Ti74": 2.74, "Ti59": 2.753, "Ti60": 2.783, "Ti79": 2.832, "Ti90": 3.037, "Ti95": 3.109, "Ti92": 3.111}, "bader_charge": -0.35, "Al 2p shift, eV": {"r²SCAN": 0.59, "LAK": 0.56, "PBEsol": 0.56}, "parts_of_PBEsol's_shift_eV": {"initial_state": 0.53, "final_state": 0.03}, "Al 2p binding energy from the Fermi level, eV": {"r²SCAN": 72.66, "LAK": 72.66, "PBEsol": 72.94}}, {"atom": "C80", "place": "2.1 Å into the electrode from the electrode's outer plane at interface 1", "bonds_angstrom": {"Ti67": 2.022, "Ti79": 2.023, "Ti59": 2.046, "Ti78": 2.054, "Ti55": 2.109, "Ti95": 2.14}, "bader_charge": -2.3, "C 1s shift, eV": {"r²SCAN": -0.03, "LAK": -0.03, "PBEsol": -0.02}, "parts_of_PBEsol's_shift_eV": {"initial_state": -0.02, "final_state": 0.0}, "C 1s binding energy from the Fermi level, eV": {"r²SCAN": 281.96, "LAK": 281.97, "PBEsol": 282.32}}, {"atom": "Hf109", "place": "2.6 Å into the monoclinic HfO₂(001) from the electrode's outer plane at interface 1", "bonds_angstrom": {"O103": 2.001, "O118": 2.049, "O105": 2.089, "O124": 2.188, "O129": 2.361, "Al94": 2.965}, "bader_charge": 2.29, "Hf 4f binding energy from the Fermi level, less that of gaseous HfF₄ from the vacuum, eV": {"r²SCAN": -8.84, "LAK": -8.7, "PBEsol": -8.74}, "its_gain_of_electrons_with_the_hole_in_r²SCAN": 0.68}], "with_the_defect": [{"place": "0.5 Å outside the electrode's outer plane at interface 1", "new_bonds_angstrom": {"C80–La277": 2.6, "Al87–La277": 3.04, "Al93–La277": 2.93, "Al94–La277": 3.0, "O100–La277": 2.93, "O105–Hf111": 2.04, "O105–La277": 2.41, "Hf109–La277": 3.33}, "broken_bonds_angstrom": {"Ti82–O100": 3.22, "O105–Hf109": 3.47}, "atoms_with_a_hole": [{"atom": "O105", "which": "bonded to the added La", "place": "2.7 Å into the monoclinic HfO₂(001) from the electrode's outer plane at interface 1", "bonds_angstrom": {"Hf115": 1.971, "Hf111": 2.043, "La277": 2.407}, "bond_angles_degrees": [98, 114, 137], "bader_charge": -1.37, "O 1s shift, eV": {"r²SCAN": -0.97, "LAK": -1.01, "PBEsol": -0.9}, "parts_of_PBEsol's_shift_eV": {"initial_state": -0.53, "final_state": -0.37}, "O 1s binding energy from the Fermi level, eV": {"r²SCAN": 530.78, "LAK": 530.71, "PBEsol": 530.86}, "its_gain_of_electrons_with_the_hole_in_r²SCAN": 0.0, "change_eV": {"r²SCAN": -0.24, "LAK": -0.23, "PBEsol": -0.24}, "parts_of_PBEsol's_change_eV": {"initial_state": -0.32, "final_state": 0.08}}, {"atom": "Al96", "which": "3.2 Å from the defect's centre", "place": "in the electrode's outer plane at interface 1", "bonds_angstrom": {"O100": 1.872, "Ti74": 2.743, "Ti60": 2.804, "Ti59": 2.825, "Ti92": 2.864, "Ti82": 2.916, "Ti79": 2.964, "Ti90": 3.1}, "bader_charge": -0.38, "Al 2p shift, eV": {"r²SCAN": 0.35, "LAK": 0.32, "PBEsol": 0.34}, "parts_of_PBEsol's_shift_eV": {"initial_state": 0.33, "final_state": 0.01}, "Al 2p binding energy from the Fermi level, eV": {"r²SCAN": 72.43, "LAK": 72.43, "PBEsol": 72.72}, "change_eV": {"r²SCAN": -0.23, "LAK": -0.23, "PBEsol": -0.23}, "parts_of_PBEsol's_change_eV": {"initial_state": -0.2, "final_state": -0.03}}, {"atom": "C80", "which": "bonded to the added La", "place": "2.1 Å into the electrode from the electrode's outer plane at interface 1", "bonds_angstrom": {"Ti67": 2.024, "Ti79": 2.025, "Ti78": 2.055, "Ti59": 2.06, "Ti55": 2.118, "La277": 2.601}, "bader_charge": -2.2, "C 1s shift, eV": {"r²SCAN": -0.19, "LAK": -0.22, "PBEsol": -0.18}, "parts_of_PBEsol's_shift_eV": {"initial_state": -0.13, "final_state": -0.05}, "C 1s binding energy from the Fermi level, eV": {"r²SCAN": 281.79, "LAK": 281.78, "PBEsol": 282.17}, "change_eV": {"r²SCAN": -0.16, "LAK": -0.19, "PBEsol": -0.15}, "parts_of_PBEsol's_change_eV": {"initial_state": -0.11, "final_state": -0.04}}, {"atom": "Hf109", "which": "bonded to the added La", "place": "2.8 Å into the monoclinic HfO₂(001) from the electrode's outer plane at interface 1", "bonds_angstrom": {"O118": 1.958, "O103": 1.996, "O124": 2.097, "O129": 2.341, "Al94": 3.054, "La277": 3.328}, "bader_charge": 1.97, "Hf 4f binding energy from the Fermi level, less that of gaseous HfF₄ from the vacuum, eV": {"r²SCAN": -9.14, "LAK": -9.03, "PBEsol": -8.98}, "its_gain_of_electrons_with_the_hole_in_r²SCAN": 0.87, "change_eV": {"r²SCAN": -0.31, "LAK": -0.33, "PBEsol": -0.24}, "parts_of_PBEsol's_change_eV": {"initial_state": -0.06, "final_state": -0.18}}], "near_atoms_angstrom": {"La277": [0.0, 0.0, 0.0], "O105": [-0.95, 0.41, 2.17], "C80": [-0.01, -0.1, -2.6], "O100": [-0.31, -2.62, 1.28], "Al93": [0.01, 2.83, -0.76], "Al94": [2.91, 0.01, -0.76], "Al87": [-2.99, 0.04, -0.57], "Al96": [-0.09, -3.15, -0.5], "Ti59": [-1.45, -1.57, -2.42], "Ti79": [1.38, -1.57, -2.54], "Ti67": [-1.46, 1.31, -2.65], "Hf115": [-1.03, -1.46, 2.79], "Hf109": [2.44, -0.33, 2.24], "Ti78": [1.42, 1.36, -2.73], "Hf111": [-2.14, 2.06, 2.26], "O124": [0.99, -1.17, 3.5], "Ti86": [2.72, 2.72, -0.54]}, "PBEsol's initial-state changes of the near atoms' lines, with no hole, eV": {"O105 1s": -0.32, "C80 1s": -0.11, "O100 1s": -0.1, "Al93 2p": -0.05, "Al94 2p": 0.02, "Al87 2p": -0.18, "Al96 2p": -0.2, "Ti59 2p": -0.01, "Ti79 2p": -0.04, "Ti67 2p": 0.01, "Hf115 4f": -0.5, "Hf109 4f": -0.06, "Ti78 2p": 0.02, "Hf111 4f": -0.44, "O124 1s": 0.08, "Ti86 2p": 0.0}}], "agreement_of_the_functionals_on_the_changes": {"margin": 0.1, "all methods": {"on_each_atom's_sign": {"agree": 4, "disagree": 0}, "on_each_pair's_order": {"agree": 0, "disagree": 0, "too_close_to_tell": 6}}, "LAK against r²SCAN": {"on_each_atom's_sign": {"agree": 4, "disagree": 0}, "on_each_pair's_order": {"agree": 1, "disagree": 0, "too_close_to_tell": 5}, "mean_difference": -0.01, "mean_absolute_difference_as_percent_of_the_mean_size": 6.4, "mean_absolute_difference_in_changes_between_atoms_as_percent_of_their_mean_size": null}, "PBEsol against r²SCAN": {"on_each_atom's_sign": {"agree": 4, "disagree": 0}, "on_each_pair's_order": {"agree": 0, "disagree": 0, "too_close_to_tell": 6}, "mean_difference": 0.02, "mean_absolute_difference_as_percent_of_the_mean_size": 8.5, "mean_absolute_difference_in_changes_between_atoms_as_percent_of_their_mean_size": null}}, "median minutes for one hole on 32 CPUs, with each functional starting from the last one's orbitals": {"PBEsol": 26.2, "r²SCAN": 12.4, "LAK": 17.9}, "run_times": ["single points of the ground state in VASP, in PBEsol, then r²SCAN, then LAK, 2 runs (276 atoms): 4,278 to 4,615 s each on 32 vCPUs (AMD EPYC, Intel Xeon).", "single points with a core hole in VASP, in PBEsol, then r²SCAN, then LAK, 16 runs (276 atoms): 2,110 to 7,673 s each on 32 vCPUs (AMD EPYC, Intel Xeon)."]}